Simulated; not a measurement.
{"formula": "C4H16CaCl2N8O4", "space_group": "P2_1/c", "property": "Bader charges", "method": {"name": "r²SCAN+rVV10, with Bader's analysis of the density", "program": "our DFT code", "known_error": "In our tests on over 100 crystals, our DFT code's and VASP's mean charges of an element differed by 0.01 e in the median, and by about 0.3 e at most, in perchlorates, where our DFT code's match a calculation with all the electrons."}, "notes": ["A Bader charge is not an oxidation state: in a salt it's usually smaller, and in an alloy it also counts how the atoms share the space.", "Our own script averages the atoms' charges, and gives any maximum of the density on a bond between two like atoms of a non-metal or metalloid to those atoms.", "The remaining notes are on the crystal's structure and ground state.", "In a crystal of molecules, the gap in r²SCAN+rVV10 was typically 35 to 45% narrower than by G₀W₀ in our tests."], "values": {"mean_charges_e": {"Ca": 1.65, "C": 2.04, "O": -1.32, "N": -1.31, "H": 0.47, "Cl": -0.79}, "mean_basin_volumes_Å3": {"Ca": 12.2, "C": 3.9, "O": 16.5, "N": 16.7, "H": 3.1, "Cl": 34.5}}, "structure": {"cell": {"a": 8.063, "b": 12.453, "c": 7.56, "beta": 113.24}, "sites": [["Ca", "2a", 0, 0, 0], ["C", "4e", 0.1238, 0.0995, 0.6598], ["C", "4e", 0.297, 0.6981, 0.5032], ["O", "4e", 0.0458, 0.1054, 0.775], ["O", "4e", 0.1523, 0.6438, 0.4393], ["N", "4e", 0.123, 0.1836, 0.5484], ["N", "4e", 0.2149, 0.0113, 0.6493], ["N", "4e", 0.2972, 0.6985, 0.9556], ["N", "4e", 0.4545, 0.6529, 0.6157], ["H", "4e", 0.0481, 0.2485, 0.5501], ["H", "4e", 0.1674, 0.1751, 0.4412], ["H", "4e", 0.1803, 0.6657, 0.8609], ["H", "4e", 0.2074, 0.5541, 0.2248], ["H", "4e", 0.2681, 0.0063, 0.5485], ["H", "4e", 0.4125, 0.6548, 0.0062], ["H", "4e", 0.4511, 0.5787, 0.6687], ["H", "4e", 0.4356, 0.1993, 0.8177], ["Cl", "4e", 0.3189, 0.0718, 0.2802]], "relaxed_in": "r²SCAN+rVV10", "starting_structure": "a calculated one from the Materials Project"}, "ground_state": {"method": "r²SCAN+rVV10", "program": "our DFT code", "energy_above_hull_meV_per_atom": 11, "magnetic_order": "none"}, "run_times": {"this_property": ["Our DFT code, r²SCAN+rVV10 single point with Bader charges (70 atoms, 60 k-points): 70 s on 16 vCPUs (Intel Xeon)."]}}